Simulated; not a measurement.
{"formula": "Sr2MgZn2Sn2(PO4)4", "space_group": "P1", "property": "elastic stiffness", "method": {"name": "r²SCAN, from the stresses under strains of about 1% with the atoms relaxed, at 0 K", "program": "dft", "known_error": "In our tests of r²SCAN on semiconductors and insulators without moments, the bulk modulus was typically 6% from the measured one (167 crystals), and the shear modulus 4%, mostly too high (57)."}, "notes": ["The constants are the independent ones, in Voigt's notation, with x along a and y in the plane of a and b.", "The first three moduli are a polycrystal's, as Hill's means of Reuss's and Voigt's bounds, and they give the sound speeds and the Debye temperature. The hydrostatic bulk modulus is a single crystal's, in the limit of zero pressure. The minimum conductivity is Cahill's estimate of what vibrations alone would carry in the same solid fully disordered, at high temperature, and isn't the crystal's.", "An elastically stable crystal can still have unstable vibrations.", "The values leave out spin–orbit coupling.", "The remaining notes are on the crystal's structure and ground state.", "The gap of an oxide of Zn, Cd, In or tetravalent Sn in r²SCAN is often half the real one."], "caution": "The crystal's structure or ground state is in some doubt; see the notes after the results.", "values": {"bulk_modulus_GPa": 47.1, "shear_modulus_GPa": 27.1, "young_modulus_GPa": 68.2, "poisson_ratio": 0.26, "elastically_stable": true, "elastic_constants_GPa": {"C11": 82.1, "C12": 31.2, "C13": 33.8, "C22": 67.6, "C23": 30.7, "C33": 89.8, "C44": 34.0, "C55": 30.1, "C66": 28.3, "C14": 1.9, "C15": 4.6, "C16": -2.7, "C24": 4.5, "C25": -0.8, "C26": -5.6, "C34": -6.5, "C35": 5.2, "C36": -3.5, "C45": -0.5, "C46": 5.3, "C56": -2.5}, "density_g_per_cm3": 4.02, "hydrostatic_bulk_modulus_GPa": 46.2, "bulk_modulus_bounds_GPa": [46.2, 47.9], "shear_modulus_bounds_GPa": [26.1, 28.1], "universal_anisotropy_index": 0.41, "bulk_over_shear_modulus": 1.74, "young_moduli_along_x_y_z_GPa": [62.1, 49.3, 67.5], "linear_compressibilities_along_x_y_z_per_TPa": [6.45, 9.62, 5.55], "longitudinal_sound_speed_km_per_s": 4.55, "transverse_sound_speed_km_per_s": 2.6, "mean_sound_speed_km_per_s": 2.88, "debye_temperature_K": 352, "minimum_lattice_thermal_conductivity_W_per_m_K": 0.91}, "structure": {"cell": {"a": 5.696, "b": 8.108, "c": 9.25, "alpha": 69.43, "beta": 78.15, "gamma": 85.81}, "sites": [["Sr", "1a", 0, 0, 0], ["Sr", "1a", 0.3197, 0.5628, 0.9475], ["Mg", "1a", 0.9558, 0.402, 0.7855], ["Zn", "1a", 0.1336, 0.0841, 0.3913], ["Zn", "1a", 0.3139, 0.345, 0.3825], ["Sn", "1a", 0.5665, 0.9508, 0.5087], ["Sn", "1a", 0.744, 0.5913, 0.3992], ["P", "1a", 0.3892, 0.7991, 0.2102], ["P", "1a", 0.5114, 0.2156, 0.7093], ["P", "1a", 0.7943, 0.3374, 0.1758], ["P", "1a", 0.9449, 0.7451, 0.7259], ["O", "1a", -0.0129, 0.8095, 0.8532], ["O", "1a", 0.1551, 0.6214, 0.6964], ["O", "1a", 0.205, 0.9288, 0.2566], ["O", "1a", 0.2669, 0.2569, 0.7964], ["O", "1a", 0.3312, 0.7838, 0.0625], ["O", "1a", 0.3801, 0.6111, 0.3432], ["O", "1a", 0.5039, 0.0261, 0.71], ["O", "1a", 0.5332, 0.3782, 0.1606], ["O", "1a", 0.5533, 0.3377, 0.5326], ["O", "1a", 0.6497, 0.8548, 0.1922], ["O", "1a", 0.7176, 0.2399, 0.7842], ["O", "1a", 0.7208, 0.6262, 0.7734], ["O", "1a", 0.81, 0.1569, 0.3103], ["O", "1a", 0.9013, 0.4839, 0.2149], ["O", "1a", 0.923, 0.8998, 0.5704], ["O", "1a", 0.9499, 0.3269, 0.0223]], "relaxed_in": "r²SCAN", "starting_structure": "a calculated one from the Materials Project"}, "ground_state": {"method": "r²SCAN", "program": "dft", "energy_above_hull_meV_per_atom": 106, "magnetic_order": "none"}, "notes_on_the_results": {"notes": ["The remaining notes are on the crystal's structure and ground state.", "Learned potentials relaxed some other structures of this formula and put them higher, and DFT didn't calculate them, so one may still be lower."]}, "run_times": {"this_property": ["r²SCAN relaxation in a fixed cell for the elastic constants, 13 runs (27 atoms, 54 k-points): from 43 s to 1.9 min (both of those: 8 steps) on 16 vCPUs, summing to 17 min."]}}